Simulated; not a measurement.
{"series": "Scattering at CoSi2(110), with one point defect in a cell", "what_changes": "the defect", "about": "These values are gathered from the members' own records, and the series may have further members that aren't given here. A pair of members is compared in the methods that have both. The methods disagree on it if two put it in opposite orders, each by more than any stated margin, and it's otherwise too close to tell if one is within that margin. Signs are counted likewise. A percentage is null where the mean size is within the margin. Agreement between methods doesn't show that they're right.", "quantities": [{"quantity": "drift_lost", "methods_and_checks": ["Plane-wave PAW DFT in the DFT code gave the probabilities with which the face reflects each Bloch state at the Fermi level of a half-infinite crystal into each other one. Boltzmann's equation then gave what that costs a current along the face, with the crystal's own band velocities and one mean free path for all states. Nothing is fitted. Structures were relaxed in r²SCAN (with rVV10 under a sheet), in cells about 1 nm wide, but for steps and ordered layers. A learned potential first relaxed any defects and roughness, and annealed or melted any cover that was laid at random, which may have ordered. All methods share those structures. Faces and their endings were chosen by their geometry, and not by their energies. drift_lost is 0 for a face that keeps every electron's velocity along it, and 1 for a diffuse one, and it passes 1 where electrons are turned back. One minus it is the specularity that gives a thick film the same resistivity under Fuchs' boundary condition on this crystal's own Fermi surface. That isn't the one that the free-electron formula would fit, nor the share that keeps its wavevector. The added resistivity times the thickness is for one such face on a film that is much thicker than the mean free path, and doesn't depend on that path. Both are means over the current's directions in the face, unless one is named. A point defect's cross-section is the rise in drift_lost over the flat bare face's, times the area for each defect. The atoms are frozen. Left out are roughness on scales beyond the cell, any conduction by surface states or by a covering layer itself, collisions while an electron lingers at the face, and a thin film's own quantised bands. This method missed its lab check. The main method differed from 14 measured rises in resistivity of thin single-crystal films, of 6 elemental metals, by a factor of 1.8 on average (all too low), with a guessed roughness or cover and the other face diffuse. In the one magnet it was over fourfold too low. It differed from 12 measured effects of covering or roughening a face by a factor of 2.0 on average, and on differences between one metal's covers did hardly better than predicting none. Nearly all of those measurements are from one laboratory. No compound has a firm check. Earlier calculations of scattering at faces missed too. For adsorbates in eight small cells, a cutoff of 570 eV, a thicker slab and a denser self-consistent mesh each moved drift_lost by at most 1.5%, four times the summed k-points by at most 3% (but one bare face's by 7%), and a deeper and finer relaxation by at most 6%. Cells 1.5 times as wide moved it by at most 3% for four rough faces and by +13% for an oxidised one, and raised four lone adsorbates' cross-sections by 0 to 23%. A smearing of 0.2 eV can itself change a face's reflections. Quantum wave packets, in tight-binding models fitted to DFT, were run on wide unrelaxed films 4 to 10 nm thick, with a lifetime of 15 fs. Their rise over the bulk's resistivity was the following multiple of this model's for the same finite film: 1.07 to 1.4 for rough Cu(111) and Cu(100), 1.4 to 1.6 for rough Rh(111), 1.6 to 2.4 for rough Mo(100), 0.8 to 0.9 for flat Cu(111), 1.2 to 1.3 for flat Rh(111), and 1.6 to 1.9 for flat Mo(100). On flat Cu(100) they gave a rise of 2 to 4%, where this model gives under 0.5%."], "members": [{"member": "flat and bare", "note": "In this cell the flat bare face is reconstructed, with its outermost atoms 0.06 Å rms off the crystal's period. It may differ in another cell or when warm.", "r²SCAN": 0.299, "PBEsol": 0.303, "LAK": 0.296}, {"member": "one adsorbed C in the cell", "note": "It has one in each 120 Å². In this cell the flat bare face is reconstructed, with its outermost atoms 0.06 Å rms off the crystal's period. It may differ in another cell or when warm.", "r²SCAN": 0.75, "PBEsol": 0.752, "LAK": 0.752}, {"member": "one adsorbed Cl in the cell", "note": "It has one in each 120 Å². In this cell the flat bare face is reconstructed, with its outermost atoms 0.06 Å rms off the crystal's period. It may differ in another cell or when warm.", "r²SCAN": 0.52, "PBEsol": 0.513, "LAK": 0.531}, {"member": "one adsorbed F in the cell", "note": "It has one in each 120 Å². In this cell the flat bare face is reconstructed, with its outermost atoms 0.06 Å rms off the crystal's period. It may differ in another cell or when warm.", "r²SCAN": 0.592, "PBEsol": 0.583, "LAK": 0.605}, {"member": "one adsorbed H in the cell", "note": "It has one in each 120 Å². In this cell the flat bare face is reconstructed, with its outermost atoms 0.06 Å rms off the crystal's period. It may differ in another cell or when warm.", "r²SCAN": 0.473, "PBEsol": 0.466, "LAK": 0.476}, {"member": "one adsorbed N in the cell", "note": "It has one in each 120 Å². In this cell the flat bare face is reconstructed, with its outermost atoms 0.06 Å rms off the crystal's period. It may differ in another cell or when warm.", "r²SCAN": 0.7, "PBEsol": 0.692, "LAK": 0.712}, {"member": "one adsorbed O in the cell", "note": "It has one in each 120 Å². In this cell the flat bare face is reconstructed, with its outermost atoms 0.06 Å rms off the crystal's period. It may differ in another cell or when warm.", "r²SCAN": 0.447, "PBEsol": 0.452, "LAK": 0.454}], "agreement": {"margin": 0.02, "all methods": {"on_each_member's_sign": {"agree": 7, "disagree": 0}, "on_each_pair's_order": {"agree": 20, "disagree": 0, "too_close_to_tell": 1}}, "PBEsol against r²SCAN": {"on_each_member's_sign": {"agree": 7, "disagree": 0}, "on_each_pair's_order": {"agree": 20, "disagree": 0, "too_close_to_tell": 1}, "mean_difference": -0.00286, "mean_absolute_difference_as_percent_of_the_mean_size": 1.1, "mean_absolute_difference_in_changes_between_members_as_percent_of_their_mean_size": 3.8}, "LAK against r²SCAN": {"on_each_member's_sign": {"agree": 7, "disagree": 0}, "on_each_pair's_order": {"agree": 21, "disagree": 0}, "mean_difference": 0.00643, "mean_absolute_difference_as_percent_of_the_mean_size": 1.3, "mean_absolute_difference_in_changes_between_members_as_percent_of_their_mean_size": 3.8}}}]}